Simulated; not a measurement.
{"title": "Sn in place of Si, by its depth in Si(111)-2×2 with adatoms", "sort": "surface segregation", "process": "epitaxy on Si from the vapour, or its doping, pretreatment or contamination", "equation": "Sn (deep) + Si (shallow) → Sn (shallow) + Si (deep)", "surface": "Si(111)-2×2 with adatoms: one adatom over a second-layer atom (the T4 site) and one rest atom in each 2×2 unit, as a model of the clean face's larger reconstruction. It is clean.", "series": [{"series": "surface segregation, as the dopant changes (crystal: Si; face: (111)-2×2 with adatoms; cover: none)", "what_changes": "the dopant", "here": "Sn"}, {"series": "surface segregation, as the face changes (dopant: Sn; crystal: Si; cover: none)", "what_changes": "the face", "here": "(111)-2×2 with adatoms"}, {"series": "surface segregation, as the crystal changes (dopant: Sn; face: (111)-2×2 with adatoms; cover: none)", "what_changes": "the crystal", "here": "Si"}], "method": {"slab": "The slab has 10 atomic layers, and was built at the bulk's r²SCAN+rVV10 lattice constants. Its lowest two layers are held, as is the underside's ending of H. The top's reconstruction and cover were chosen, and weren't tested against others. The dopant was relaxed from the lattice's sites. No other form, such as an interstitial, was searched for. For this record DFT relaxed all but the 36 held atoms of the slab's 135 (SnSi₁₂₂H₁₂), in a periodic cell of 13.31 by 13.31 Å at 60° (1.54 nm²) that is 27.5 Å high.", "dft": "Plane-wave PAW DFT in our DFT code, with a cutoff of 510 eV (around which the plane waves fade out), a 2×2 mesh of k-points shifted from Γ by 0.5 and 0.5 of a step, Gaussian smearing of 0.02 eV and a dipole correction. Structures were converged on r²SCAN+rVV10's own forces, to 0.03 eV/Å unless a doubt says otherwise, by our optimiser, in which a learned potential only chooses the next point. Each energy is then a single point with a search for lower electronic states, magnetic ones included. The values in HSE06-D3(BJ), rev-vdW-DF2 and RPBE are such single points on r²SCAN+rVV10's structures, and not those methods' own minima or saddles. RPBE has no dispersion term, so can put a state that dispersion binds, as it does a large adsorbed molecule, far too high.", "search": "Each slab was relaxed by DFT from the built lattice, with no search for rebuilt forms, so a lower form may exist."}, "known_errors": ["This sort of step missed our check against measurements. Against 6 measured segregation enthalpies on Si(001) and Ge(001), r²SCAN+rVV10 was off by 0.29 eV on average (53% of their mean size), and too low in 4. On the same structures the error was 0.30 eV (53%) in HSE06-D3(BJ), 0.26 eV (47%) in rev-vdW-DF2, 0.28 eV (51%) in RPBE. Of 9 differences over 0.3 eV between those cases, r²SCAN+rVV10 had the right sign in 8, and was off by 0.39 eV (72%) on average. The references are all one laboratory's, from growth that may not have reached equilibrium, and no compound was checked.", "On our structures, mostly of non-metals, VASP's single points repeated 133 of r²SCAN+rVV10's barriers to 0.008 eV on average (1% of their mean size), and 159 reaction energies to 0.012 eV (1%). A finer k-mesh moved such values by under 0.01 eV on average (under 1%), and by 0.17 eV at most.", "Segregation energies can depend more on the k-mesh than that average, where the dopant gives a carrier. A dopant can also give its carrier to the surface's own states, and its energy then needn't have levelled off by the deep reference's layer.", "Energies are electronic ones, extrapolated to no smearing, with no zero-point, thermal or entropy terms and no spin–orbit coupling. They hold for this slab and coverage, and the slab's size wasn't varied for this case."], "values": [{"quantity": "segregation energy to an adatom's place", "definition": "The neutral slab's energy with the Sn atom there, less that with it in the sixth atomic layer, so it's negative where the shallower site is favoured. There is one Sn atom to 154 Å² of the face, so neither state is the dilute bulk's. Where a layer has several such sites, the lowest counts.", "eV": {"r²SCAN+rVV10": -1.15, "HSE06-D3(BJ)": -1.08, "rev-vdW-DF2": -1.26, "RPBE": -1.29}, "agreement": "The slab's 3 methods with dispersion agree on the sign, and span 0.18 eV, or 16% of r²SCAN+rVV10's value. RPBE, without dispersion, has the same sign as r²SCAN+rVV10."}, {"quantity": "segregation energy to the top atomic layer (a site that bears an adatom)", "definition": "As for the value before, at this site.", "eV": {"r²SCAN+rVV10": -0.63, "HSE06-D3(BJ)": -0.61, "rev-vdW-DF2": -0.64, "RPBE": -0.64}, "agreement": "The slab's 3 methods with dispersion agree on the sign, and span 0.03 eV, or 5% of r²SCAN+rVV10's value. RPBE, without dispersion, has the same sign as r²SCAN+rVV10."}, {"quantity": "segregation energy to the top atomic layer (a threefold site)", "definition": "As for the value before, at this site.", "eV": {"r²SCAN+rVV10": -0.68, "HSE06-D3(BJ)": -0.6, "rev-vdW-DF2": -0.75, "RPBE": -0.77}, "agreement": "The slab's 3 methods with dispersion agree on the sign, and span 0.15 eV, or 22% of r²SCAN+rVV10's value. RPBE, without dispersion, has the same sign as r²SCAN+rVV10."}, {"quantity": "segregation energy to the second atomic layer", "definition": "As for the value before, at this site.", "eV": {"r²SCAN+rVV10": -0.42, "HSE06-D3(BJ)": -0.38, "rev-vdW-DF2": -0.42, "RPBE": -0.44}, "agreement": "The slab's 3 methods with dispersion agree on the sign, and span 0.04 eV, or 10% of r²SCAN+rVV10's value. RPBE, without dispersion, has the same sign as r²SCAN+rVV10."}, {"quantity": "segregation energy to the third atomic layer", "definition": "As for the value before, at this site.", "eV": {"r²SCAN+rVV10": -0.19, "HSE06-D3(BJ)": -0.18, "rev-vdW-DF2": -0.19, "RPBE": -0.2}, "agreement": "The slab's 3 methods with dispersion agree on the sign, and span 0.01 eV, or 5% of r²SCAN+rVV10's value. RPBE, without dispersion, has the same sign as r²SCAN+rVV10."}], "states": {"about": "All of these are r²SCAN+rVV10's, unless a key names another method. An atom's number is its place in the cell, and a bonded neighbour is any atom within about 1.3 times the sum of the covalent radii, which at a saddle can be a mere contact. Bader's charges are left out where their basins were doubtful, and on a slab with covalent bonds between like atoms, where their signs can mislead. Löwdin's are on another scale, and are too positive by the electrons that their orbitals miss, as their mean shows. A slab's gap and edges are those of the whole thin slab at its k-points, surface states and underside included, so they aren't the material's own. Those points omit Γ, so they can overstate even the slab's gap, and serve only to compare states. The dipole is the whole cell's, and is positive where its positive end is on top.", "each": [{"state": "Sn in an adatom's place", "formula": "SnSi₁₂₂H₁₂", "forms_relaxed_by_dft": 1, "bonded_neighbours_Å": {"Sn134": "Si16 2.70, Si2 2.77, Si4 2.77, Si6 2.77"}, "loewdin_charges_e": {"Sn134": 0.27, "mean of all atoms": 0.04}, "gap_eV": {"r²SCAN+rVV10": 0.59, "HSE06-D3(BJ)": 0.87}, "band_edges_from_the_vacuum_eV": {"r²SCAN+rVV10": {"highest_filled": -5.0, "lowest_empty": -4.41}, "HSE06-D3(BJ)": {"highest_filled": -5.11, "lowest_empty": -4.24}}, "dipole_e_Å": -0.16, "positions_Å": "Si2 8.90 0.04 20.70; Si4 12.16 1.92 20.70; Si6 8.90 3.81 20.70; Si16 9.98 1.93 19.70; Sn134 9.98 1.92 22.40"}, {"state": "Sn in the top atomic layer (a site that bears an adatom)", "formula": "SnSi₁₂₂H₁₂", "forms_relaxed_by_dft": 1, "bonded_neighbours_Å": {"Sn6": "Si20 2.59, Si17 2.59, Si134 2.65, Si16 2.70"}, "loewdin_charges_e": {"Sn6": 0.24, "mean of all atoms": 0.04}, "gap_eV": {"r²SCAN+rVV10": 0.82, "HSE06-D3(BJ)": 1.14}, "band_edges_from_the_vacuum_eV": {"r²SCAN+rVV10": {"highest_filled": -5.13, "lowest_empty": -4.3}, "HSE06-D3(BJ)": {"highest_filled": -5.25, "lowest_empty": -4.11}}, "dipole_e_Å": -0.22, "positions_Å": "Sn6 8.90 3.80 20.88; Si16 10.09 1.74 19.62; Si17 6.41 3.71 20.17; Si20 10.23 5.92 20.17; Si134 10.09 1.75 22.06"}, {"state": "Sn in the top atomic layer (a threefold site)", "formula": "SnSi₁₂₂H₁₂", "forms_relaxed_by_dft": 1, "bonded_neighbours_Å": {"Sn3": "Si15 2.62, Si17 2.62, Si14 2.62"}, "loewdin_charges_e": {"Sn3": 0.0, "mean of all atoms": 0.04}, "gap_eV": {"r²SCAN+rVV10": 0.82, "HSE06-D3(BJ)": 1.15}, "band_edges_from_the_vacuum_eV": {"r²SCAN+rVV10": {"highest_filled": -5.12, "lowest_empty": -4.3}, "HSE06-D3(BJ)": {"highest_filled": -5.25, "lowest_empty": -4.1}}, "dipole_e_Å": -0.21, "positions_Å": "Sn3 5.55 1.92 21.68; Si14 6.63 0.05 20.20; Si15 3.39 1.93 20.20; Si17 6.62 3.79 20.20"}, {"state": "Sn in the second atomic layer", "formula": "SnSi₁₂₂H₁₂", "forms_relaxed_by_dft": 2, "bonded_neighbours_Å": {"Sn17": "Si3 2.56, Si7 2.59, Si6 2.59, Si29 2.63"}, "loewdin_charges_e": {"Sn17": 0.19, "mean of all atoms": 0.04}, "gap_eV": {"r²SCAN+rVV10": 0.84, "HSE06-D3(BJ)": 1.16}, "band_edges_from_the_vacuum_eV": {"r²SCAN+rVV10": {"highest_filled": -5.14, "lowest_empty": -4.31}, "HSE06-D3(BJ)": {"highest_filled": -5.27, "lowest_empty": -4.11}}, "dipole_e_Å": -0.23, "positions_Å": "Si3 5.42 1.70 21.50; Si6 9.09 3.74 20.82; Si7 5.34 5.90 20.82; Sn17 6.55 3.67 20.33; Si29 6.66 3.84 17.71"}, {"state": "Sn in the third atomic layer", "formula": "SnSi₁₂₂H₁₂", "forms_relaxed_by_dft": 2, "bonded_neighbours_Å": {"Sn29": "Si43 2.54, Si40 2.56, Si41 2.56, Si17 2.60"}, "loewdin_charges_e": {"Sn29": 0.18, "mean of all atoms": 0.04}, "gap_eV": {"r²SCAN+rVV10": 0.76, "HSE06-D3(BJ)": 1.06}, "band_edges_from_the_vacuum_eV": {"r²SCAN+rVV10": {"highest_filled": -5.08, "lowest_empty": -4.32}, "HSE06-D3(BJ)": {"highest_filled": -5.19, "lowest_empty": -4.13}}, "dipole_e_Å": -0.23, "positions_Å": "Si17 6.57 3.70 20.49; Sn29 6.67 3.86 17.90; Si40 7.76 1.80 16.85; Si41 4.33 3.78 16.85; Si43 7.85 5.90 16.95"}, {"state": "Sn in the sixth atomic layer", "formula": "SnSi₁₂₂H₁₂", "forms_relaxed_by_dft": 2, "bonded_neighbours_Å": {"Sn66": "Si55 2.53, Si54 2.53, Si52 2.53, Si78 2.54"}, "loewdin_charges_e": {"Sn66": 0.17, "mean of all atoms": 0.04}, "gap_eV": {"r²SCAN+rVV10": 0.79, "HSE06-D3(BJ)": 1.11}, "band_edges_from_the_vacuum_eV": {"r²SCAN+rVV10": {"highest_filled": -5.11, "lowest_empty": -4.32}, "HSE06-D3(BJ)": {"highest_filled": -5.23, "lowest_empty": -4.12}}, "dipole_e_Å": -0.23, "positions_Å": "Si52 7.65 1.78 14.61; Si54 11.28 3.87 14.61; Si55 7.68 5.91 14.70; Sn66 8.87 3.85 13.83; Si78 8.88 3.84 11.29"}]}, "run_times": ["r²SCAN+rVV10 relaxation in our DFT code, with the learned potential PET-MAD choosing the steps, 9 runs (135 atoms): 123 to 680 s each on 16 vCPUs (AMD EPYC, Intel Xeon).", "r²SCAN+rVV10 single point in our DFT code, with a search for lower electronic states, 9 runs (135 atoms): 238 to 748 s each on 16 vCPUs (AMD EPYC, Intel Xeon).", "rev-vdW-DF2 single point in our DFT code, with a search for lower electronic states, 6 runs (135 atoms): 134 to 329 s each on 16 vCPUs (AMD EPYC, Intel Xeon, Intel Xeon 6975P-C).", "RPBE single point in our DFT code, with a search for lower electronic states, 6 runs (135 atoms): 117 to 472 s each on 16 vCPUs (AMD EPYC, Intel Xeon).", "HSE06-D3(BJ) single point in our DFT code, with a search for lower electronic states, 6 runs (135 atoms): 23 to 28 s each on one H100."]}